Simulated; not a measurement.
{"formula": "Nd5Ir2", "space_group": "C2/c", "property": "electric field gradients and quadrupole couplings", "method": {"name": "r²SCAN", "program": "our DFT code", "known_error": "These runs use's own PAW data, which differ from the ground state's."}, "notes": ["The gradients are for atoms at rest. Vzz is the tensor's principal value of largest size. A coupling is the size of eQVzz/h, for the isotope's tabulated quadrupole moment Q (Stone, IAEA, INDC(NDS)-0833, 2021). A site's number counts its element's sites in the structure's order.", "Spin–orbit coupling is left out, which can move the gradients at and beside Ir. In our tests it moved some heavy elements' by next to nothing, and Bi's in Bi₂Se₃ by over half.", "In our tests on five metals of lanthanides with 4f in the core, each relaxed in both codes, our DFT code's and VASP's gradients at atoms other than the lanthanide and Pt differed by up to a quarter, and small ones and their asymmetries by more.", "Any hyperfine field from the 4f moments of Nd is left out.", "The remaining notes are on the crystal's structure and ground state.", "Nd is calculated as trivalent, with its 4f electrons held in the core, so their moment and levels are left out. Its PAW file is pslibrary's, regenerated with an added f projector that was set by agreement with VASP.", "The ground state's values with spin–orbit coupling are our DFT code's without it, plus the changes that VASP finds in r²SCAN, since our DFT code can't add it with our PAW files that hold 4f electrons in the core."], "structure": {"cell": {"a": 16.611, "b": 6.717, "c": 7.308, "beta": 96.41}, "sites": [["Nd", "4e", 0, 0.0676, 0.25], ["Nd", "8f", 0.0925, 0.3891, 0.9167], ["Nd", "8f", 0.2175, 0.0666, 0.319], ["Ir", "8f", 0.1113, 0.2115, 0.5743]], "relaxed_in": "r²SCAN", "starting_structure": "a calculated one from the Materials Project"}, "values": {"sites": {"Nd1": {"Vzz_1e21_V_per_m2": null}, "Nd2": {"Vzz_1e21_V_per_m2": null}, "Nd3": {"Vzz_1e21_V_per_m2": null}, "Ir": {"Vzz_1e21_V_per_m2": 21.0, "asymmetry": 0.77, "Vzz_axis": "at 14° to its shortest bond (to Nd)", "isotope": "191Ir", "quadrupole_coupling_size_MHz": 415, "highest_NQR_line_MHz": 227}}}, "ground_state": {"method": "r²SCAN", "program": "our DFT code", "energy_above_hull_meV_per_atom": 0, "magnetic_order_without_4f_moments": "none"}, "notes_on_the_results": {"notes": ["In 10²¹ V/m², Vzz comes out as −6.51 (asymmetry 0.02) at Nd1, −9.9 (asymmetry 0.39) at Nd2 and −11.9 (asymmetry 0.44) at Nd3. That isn't given as a value, since the 4f electrons are frozen as a round shell, which leaves out their own gradient.", "By Löwdin's projections in our DFT code, Ir's d orbitals hold 8.12 electrons, and dxy + dx²−y² − (dxz + dyz)/2 − dz² is +0.02, with z along the axis of Vzz. These counts move charge from anions to cations, so they compare only between sites with like neighbours, and to about 0.03 electron. A positive imbalance makes Vzz more positive, but uneven p orbitals, which aren't counted, often outweigh it.", "The gradient at Ir is less sure than the known error says."]}, "run_times": {"this_property": ["Our DFT code, r²SCAN single point with electric field gradients (14 atoms, 480 k-points): 99 s on 16 vCPUs (Intel Xeon).", "Our DFT code, r²SCAN single point with electric field gradients on a coarser k-mesh as a check (14 atoms, 240 k-points): 94 s on 4 vCPUs (Intel Xeon).", "Our DFT code, r²SCAN single point (14 atoms, 240 k-points): 26 s on 16 vCPUs (AMD EPYC).", "Together these used 40 vCPU-minutes."]}}